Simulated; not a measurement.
{"material": "Ti₅Sn₃ on Si(110)", "family": "metallic compounds on silicon and germanium", "design": {"semiconductor": "Si", "face": "(110)", "contact": "Ti5Sn3"}, "name": "Ti₅Sn₃ on Si(110)", "semiconductor": "Si", "semiconductor_face": "(110)", "contact": "Ti5Sn3", "contact_structure": "relaxed from COD 1541129", "contact_space_group": "P6_3/mcm", "spin": "none, so any magnetic order is left out", "terminating_element": null, "segregated_element": null, "method": "Periodic cells of alternating semiconductor and contact, each with two interfaces and its own orientation of the contact, which takes the strain. The learned potential PET-MAD chose each cell's endings and arrangement. Our DFT code then relaxed all but the semiconductor's middle in r²SCAN (PAW, 480 eV). A barrier joins r²SCAN's Fermi level to the bulk's HSE06 band edges through the electrostatic potential in that middle, with spin–orbit coupling in the valence edge. It and the interface energy are means of the cell's two interfaces. The interface energy is against the bulk semiconductor and the strained contact, whose strain energy is the learned potential's, at the chemical potentials given, which are in the middle of any range that is left free, and against the pure element for any added atoms. That with no reservoir has each cell at the potentials that favour it least, of those that the two crystals allow. A relaxation has settled once its forces are under 0.12 eV/Å and the next step promises under 0.03 eV, or once they are under 0.35 eV/Å and two steps have gained under 0.03 eV.", "check_against_measurements": {"summary": "This method failed its comparison with measurements on such contacts. Against published barriers of 12 compound contacts on Si and Ge, half of them sputtered nitrides and most with one reading, it was 0.30 eV off (root mean square). The difference between two contacts was 0.36 eV off, which is worse than the 0.26 eV of predicting none, and had the right sign in only 7 of 18 pairs that differ by 0.2 eV or more. Three of the nitrides, including the worst miss, had an amorphous layer at the interface, which the calculation lacks, but it fails without them too. SiGe and interface energies are unchecked. So these values are this method's, and aren't known to be a real contact's.", "properties": {}}, "notes": ["every interface is clean and at 0 K; the search lets the outer 3 to 4 Å of each crystal mix, which for a reactive metal can take up most or all of the contact, as that may be only 11 Å thick", "the search is short and can miss the lowest arrangement, and the barriers have no image lowering or band bending", "the k-mesh is shifted to leave out the zone's centre, so states at a band's very edge aren't sampled; a negative barrier means that the Fermi level lies in the band, and its size is rough", "VASP supplied the band edges' small steps from the k-mesh to the true extrema, and the spin–orbit shift"], "caution": "Some of these results are doubtful; see the notes after them.", "electron_barrier_eV": 0.48, "hole_barrier_eV": 0.64, "hse06_band_gap_eV": 1.12, "interface_energy_J_per_m2": -0.21, "interface_energy_with_no_reservoir_J_per_m2": 0.22, "values_are": "means over the cells", "cells_without_a_result": 0, "barrier_standard_error_eV": 0.17, "barrier_standard_error_is": "from the difference between a cell's two interfaces", "chemical_potentials_against_the_elements_eV": {"Si": 0.0, "Ti": -0.36, "Sn": -0.59}, "cells": [{"contact_face": "(10-10)", "contact_strains_percent": [0.2, -4.3], "area_angstrom2": 41.8, "formula": "Si54Sn13Ti28", "electron_barrier_eV": 0.48, "hole_barrier_eV": 0.64, "interface_energy_J_per_m2": -0.21, "rough_electron_barriers_at_the_semiconductors_upper_and_lower_faces_from_the_field_in_its_middle_eV": [0.65, 0.3], "k_mesh": [6, 4, 1], "largest_force_eV_per_angstrom": 0.076, "relaxation_settled": true, "thickest_mixed_layer_angstrom": 2.4, "contact_atoms": 41, "contact_atoms_over_3.6_angstrom_from_the_semiconductors": 25, "structure_from_the_learned_potential": {"lattice_angstrom": [[0.0, 5.44, 0.0], [-7.693, 0.0, 0.0], [2.186, -2.763, 42.611]], "species": ["Sn", "Sn", "Ti", "Ti", "Ti", "Ti", "Si", "Ti", "Ti", "Si", "Sn", "Si", "Si", "Si", "Si", "Si", "Si", "Si", "Si", "Si", "Si", "Si", "Si", "Si", "Si", "Si", "Si", "Si", "Si", "Si", "Si", "Si", "Si", "Si", "Si", "Si", "Si", "Si", "Si", "Si", "Si", "Si", "Si", "Si", "Si", "Si", "Si", "Si", "Si", "Si", "Si", "Si", "Si", "Si", "Si", "Si", "Si", "Si", "Ti", "Ti", "Si", "Si", "Si", "Ti", "Si", "Si", "Ti", "Ti", "Ti", "Sn", "Sn", "Ti", "Ti", "Ti", "Ti", "Ti", "Ti", "Sn", "Sn", "Sn", "Sn", "Ti", "Ti", "Ti", "Ti", "Sn", "Ti", "Sn", "Ti", "Ti", "Ti", "Ti", "Ti", "Sn", "Sn"], "cartesian_positions_angstrom": [[-5.559, 2.764, -14.725], [-0.885, 0.104, -14.667], [-3.22, 4.144, -14.029], [-3.235, 1.419, -13.969], [-6.034, 0.026, -13.652], [-0.378, 2.858, -13.621], [-4.147, 0.014, -12.013], [-5.099, 2.804, -11.994], [-1.446, 0.093, -11.87], [-7.078, 1.426, -11.76], [-2.328, 2.847, -11.62], [-7.057, 4.195, -11.568], [-3.87, 0.023, -9.648], [-5.709, 1.498, -9.661], [-7.604, 0.002, -9.582], [-1.92, 1.329, -9.52], [-3.85, 4.056, -7.746], [-7.683, 4.086, -7.657], [-5.78, 2.737, -7.683], [-1.905, 2.735, -7.659], [-5.759, 1.358, -5.771], [-1.926, 1.353, -5.755], [-3.843, -0.015, -5.801], [0.004, 0.016, -5.752], [-3.846, 4.08, -3.846], [0.0, 4.08, -3.846], [-1.923, 2.72, -3.846], [-5.77, 2.72, -3.846], [-1.923, 1.36, -1.923], [-5.77, 1.36, -1.923], [0.0, 0.0, -1.923], [-3.846, 0.0, -1.923], [0.0, 4.08, 0.0], [-3.846, 4.08, 0.0], [-5.77, 2.72, 0.0], [-1.923, 2.72, 0.0], [-5.77, 1.36, 1.923], [-1.923, 1.36, 1.923], [-3.846, 0.0, 1.923], [0.0, 0.0, 1.923], [-3.846, 4.08, 3.846], [0.0, 4.08, 3.846], [-1.923, 2.72, 3.846], [-5.77, 2.72, 3.846], [-1.932, 1.354, 5.779], [-5.766, 1.334, 5.717], [-0.01, -0.008, 5.796], [-3.843, -0.02, 5.8], [-5.766, 2.714, 7.588], [-1.946, 2.738, 7.694], [-0.006, 4.053, 7.733], [-3.858, 4.108, 7.784], [-5.794, 1.274, 9.406], [-1.862, 1.47, 9.648], [-7.705, -0.066, 9.723], [-3.9, -0.066, 9.833], [-6.202, 2.982, 10.892], [-0.726, 2.706, 11.623], [-1.942, 0.025, 11.672], [-4.679, 4.346, 12.27], [-7.175, 5.274, 12.387], [-5.024, 1.635, 12.569], [-2.838, 2.581, 12.675], [-1.207, 4.12, 13.988], [-6.492, 3.022, 14.022], [-3.345, 0.231, 14.03], [-0.972, 1.408, 14.003], [-5.86, 0.231, 14.635], [-4.108, 2.872, 14.93], [-0.276, 0.025, 16.428], [-1.814, 2.755, 16.449], [-6.605, 2.753, 16.546], [-3.201, 0.071, 16.553], [-3.859, 2.753, 18.263], [-5.92, 0.009, 18.256], [-1.044, 1.39, 18.805], [-1.03, 4.113, 18.809], [-3.418, 0.029, 19.306], [-6.357, 2.736, 19.309], [-2.499, 2.754, 20.832], [-7.272, 0.031, 20.837], [-4.888, 4.108, 21.277], [-4.881, 1.388, 21.281], [-0.017, 2.748, 21.868], [-2.064, 0.034, 21.87], [-4.138, 0.03, 23.631], [-2.707, 2.75, 23.647], [-5.634, 2.746, 23.627], [-7.061, 0.023, 23.663], [-0.02, 2.744, 25.354], [-2.041, 0.024, 25.337], [-4.899, 1.392, 25.995], [-4.896, 4.103, 25.978], [-7.304, 0.022, 26.493], [-2.469, 2.744, 26.464]]}, "structure_relaxed_in_r2scan": {"lattice_angstrom": [[0.0, 5.44, 0.0], [-7.693, 0.0, 0.0], [2.234, -2.775, 42.603]], "species": ["Sn", "Sn", "Ti", "Ti", "Ti", "Ti", "Si", "Ti", "Ti", "Si", "Sn", "Si", "Si", "Si", "Si", "Si", "Si", "Si", "Si", "Si", "Si", "Si", "Si", "Si", "Si", "Si", "Si", "Si", "Si", "Si", "Si", "Si", "Si", "Si", "Si", "Si", "Si", "Si", "Si", "Si", "Si", "Si", "Si", "Si", "Si", "Si", "Si", "Si", "Si", "Si", "Si", "Si", "Si", "Si", "Si", "Si", "Si", "Si", "Ti", "Ti", "Si", "Si", "Si", "Ti", "Si", "Si", "Ti", "Ti", "Ti", "Sn", "Sn", "Ti", "Ti", "Ti", "Ti", "Ti", "Ti", "Sn", "Sn", "Sn", "Sn", "Ti", "Ti", "Ti", "Ti", "Sn", "Ti", "Sn", "Ti", "Ti", "Ti", "Ti", "Ti", "Sn", "Sn"], "cartesian_positions_angstrom": [[-5.59, 2.782, -14.755], [-0.933, 0.103, -14.652], [-3.267, 4.153, -14.032], [-3.284, 1.435, -13.936], [-6.09, 0.051, -13.656], [-0.392, 2.844, -13.611], [-4.199, -0.006, -12.033], [-5.134, 2.827, -12.037], [-1.498, 0.121, -11.827], [-7.084, 1.409, -11.746], [-2.328, 2.86, -11.627], [-7.096, 4.193, -11.547], [-3.848, 0.006, -9.664], [-5.662, 1.525, -9.684], [-7.575, 0.018, -9.574], [-1.9, 1.319, -9.502], [-3.832, 4.062, -7.747], [-7.656, 4.081, -7.665], [-5.756, 2.726, -7.678], [-1.89, 2.736, -7.655], [-5.749, 1.354, -5.773], [-1.917, 1.353, -5.757], [-3.833, -0.016, -5.8], [0.013, 0.01, -5.757], [-3.846, 4.08, -3.846], [0.0, 4.08, -3.846], [-1.923, 2.72, -3.846], [-5.77, 2.72, -3.846], [-1.923, 1.36, -1.923], [-5.77, 1.36, -1.923], [0.0, 0.0, -1.923], [-3.846, 0.0, -1.923], [0.0, 4.08, 0.0], [-3.846, 4.08, 0.0], [-5.77, 2.72, 0.0], [-1.923, 2.72, 0.0], [-5.77, 1.36, 1.923], [-1.923, 1.36, 1.923], [-3.846, 0.0, 1.923], [0.0, 0.0, 1.923], [-3.846, 4.08, 3.846], [0.0, 4.08, 3.846], [-1.923, 2.72, 3.846], [-5.77, 2.72, 3.846], [-1.94, 1.35, 5.773], [-5.767, 1.34, 5.724], [-0.013, -0.004, 5.79], [-3.85, -0.026, 5.804], [-5.773, 2.717, 7.6], [-1.95, 2.737, 7.679], [-0.012, 4.061, 7.721], [-3.863, 4.117, 7.802], [-5.833, 1.268, 9.422], [-1.893, 1.446, 9.625], [-7.731, -0.109, 9.731], [-3.929, -0.072, 9.867], [-6.208, 3.019, 10.888], [-0.757, 2.719, 11.613], [-1.933, 0.058, 11.677], [-4.676, 4.335, 12.317], [-7.155, 5.29, 12.43], [-4.991, 1.586, 12.513], [-2.81, 2.602, 12.716], [-1.163, 4.149, 14.04], [-6.47, 2.99, 14.018], [-3.335, 0.262, 14.044], [-0.973, 1.435, 14.043], [-5.846, 0.205, 14.657], [-4.104, 2.886, 14.932], [-0.229, 0.057, 16.456], [-1.845, 2.774, 16.463], [-6.635, 2.778, 16.544], [-3.155, 0.068, 16.556], [-3.863, 2.734, 18.291], [-5.89, 0.009, 18.265], [-1.05, 1.401, 18.808], [-1.02, 4.118, 18.797], [-3.402, 0.015, 19.312], [-6.361, 2.736, 19.302], [-2.503, 2.758, 20.844], [-7.261, 0.033, 20.844], [-4.89, 4.105, 21.29], [-4.879, 1.388, 21.286], [-0.022, 2.752, 21.875], [-2.053, 0.038, 21.877], [-4.124, 0.03, 23.629], [-2.722, 2.753, 23.649], [-5.651, 2.743, 23.625], [-7.049, 0.023, 23.666], [-0.029, 2.728, 25.344], [-2.001, 0.032, 25.286], [-4.901, 1.392, 25.983], [-4.892, 4.098, 25.965], [-7.281, 0.006, 26.483], [-2.479, 2.751, 26.444]]}}], "notes_on_the_results": {"notes": ["in its cell the two crystals have mixed, so the interface isn't abrupt: the barrier there is that of the mixed layer found, and not of the contact's own crystal and face, and the interface energy includes the heat of that reaction, as far as this thin cell and short search let it go", "the search could add or remove atoms at the chemical potentials given, as if from a reservoir, and the interface energy includes what that gained; had the two crystals been their only source, with pure elements left over, the same cells would give 0.22 J/m², or less if those elements reacted in turn"]}, "run_times": ["structure search with the learned potential PET-MAD (95 atoms): 484 s on 16 vCPUs (AMD EPYC).", "r²SCAN relaxation in our DFT code (95 atoms): 76 s on 16 vCPUs (AMD EPYC).", "r²SCAN single point in our DFT code (95 atoms): 577 s on 16 vCPUs (Intel Xeon)."]}